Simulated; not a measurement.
{"formula": "LaInO3", "space_group": "P6_3cm", "property": "Bader charges", "method": {"name": "r²SCAN, with Bader's analysis of the density", "program": "our DFT code", "known_error": "In our tests on over 100 crystals, our DFT code's and VASP's mean charges of an element differed by 0.01 e in the median, and by about 0.3 e at most, in perchlorates, where our DFT code's match a calculation with all the electrons."}, "notes": ["A Bader charge is not an oxidation state: in a salt it's usually smaller, and in an alloy it also counts how the atoms share the space.", "Our own script averages the atoms' charges, and gives any maximum of the density on a bond between two like atoms of a non-metal or metalloid to those atoms.", "The remaining notes are on the crystal's structure and ground state.", "The gap in r²SCAN is typically 20 to 30% too narrow, by our tests."], "structure": {"cell": {"a": 6.61, "c": 12.437}, "sites": [["La", "2a", 0, 0, 0], ["La", "4b", "1/3", "2/3", 0.0302], ["In", "6c", 0.3337, 0, 0.2682], ["O", "2a", 0, 0, 0.2886], ["O", "4b", "1/3", "2/3", 0.2524], ["O", "6c", 0.3136, 0, 0.1012], ["O", "6c", 0.3531, 0, 0.4347]], "relaxed_in": "r²SCAN", "starting_structure": "a calculated one from the Alexandria database"}, "values": {"mean_charges_e": {"La": 2.16, "In": 1.88, "O": -1.35}, "mean_basin_volumes_Å3": {"La": 18.2, "In": 14.4, "O": 15.3}}, "ground_state": {"method": "r²SCAN", "program": "our DFT code", "energy_above_hull_meV_per_atom": 25, "magnetic_order": "none"}, "notes_on_the_results": {"notes": ["The remaining notes are on the crystal's structure and ground state.", "The crystal lies 25 meV per atom above another structure of this formula, a measured one (COD 2013696) in space group Pnma."]}, "run_times": {"this_property": ["Our DFT code, r²SCAN single point with Bader charges (30 atoms, 108 k-points): 37 s on 4 vCPUs (AMD EPYC)."]}}